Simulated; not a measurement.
{"series": "Guests in place of W at the coincidence interface of tetragonal WSi2(110) with Ta-terminated WC-type TaN(0001)", "what_changes": "the guest", "about": "These values are gathered from the members' own records, and the series may have further members that aren't given here. A pair of members is compared in the methods that have both. The methods disagree on it if two put it in opposite orders, each by more than any stated margin, and it's otherwise too close to tell if one is within that margin. Signs are counted likewise. A percentage is null where the mean size is within the margin. Agreement between methods doesn't show that they're right.", "quantities": [{"quantity": "segregation energy, in eV: the guest's lowest form at the interface less its lowest in the bulk, so negative where it's bound", "methods_and_checks": ["r²SCAN relaxations, from a learned potential's search, with the other methods as single points on those structures, scaled to their own lattices. They're at 0 K, with one guest in a small periodic cell. A guest is kept to its named sort of site, in the bulk too, though it may prefer another. In our tests on 6 cases at interfaces, twice the area moved the lowest segregation energy by 0.04 eV on average (8% of the mean size, and at most 0.11 eV), and the change in the work of separation by 0.07 eV on average (8% of the mean size, and at most 0.18 eV). Harder searches on other potentials found a form over 0.05 eV lower, in the bulk or at the interface, in none of 20 random cases, and on the faces in 4 of 20. None of those tests had a compound wire or SiO2. The perfect crystal's energy, from which a segregation energy counts, is corrected to a cell of 432 sites, by a method's own change there, or else by that of r²SCAN (or RPBE, for RPBE+D4). In MoSi2 and WSi2 a defect's energy can converge slowly with the cell's size. So a weak binding's sign may differ at a lower coverage. Too few measurements could be compared to pass or fail our segregation energies at interfaces. Against the only one, a loosely measured enthalpy at Al's interface with Al₂O₃, r²SCAN bound the guest too weakly, by 57% of the measured size."], "members": [{"member": "Al in place of W", "r²SCAN": -2.12, "PBEsol": -2.05, "RPBE": -1.93}, {"member": "Si in place of W", "r²SCAN": -3.88, "PBEsol": -3.58, "RPBE": -3.43}, {"member": "P in place of W", "r²SCAN": -3.76, "PBEsol": -3.38, "RPBE": -3.21}, {"member": "S in place of W", "r²SCAN": -3.41, "PBEsol": -3.08, "RPBE": -2.94}, {"member": "Cl in place of W", "r²SCAN": -3.25, "PBEsol": -3.02, "RPBE": -2.99}, {"member": "Ti in place of W", "r²SCAN": -0.19, "PBEsol": -0.1, "RPBE": -0.07}, {"member": "Cu in place of W", "r²SCAN": -2.44, "PBEsol": -2.31, "RPBE": -2.1}, {"member": "Ru in place of W", "r²SCAN": -1.65, "PBEsol": -1.6, "RPBE": -1.55}], "agreement": {"margin": 0.05, "all methods": {"on_each_member's_sign": {"agree": 8, "disagree": 0}, "on_each_pair's_order": {"agree": 27, "disagree": 0, "too_close_to_tell": 1}}, "PBEsol against r²SCAN": {"on_each_member's_sign": {"agree": 8, "disagree": 0}, "on_each_pair's_order": {"agree": 28, "disagree": 0}, "mean_difference": 0.197, "mean_absolute_difference_as_percent_of_the_mean_size": 7.6, "mean_absolute_difference_in_changes_between_members_as_percent_of_their_mean_size": 10.6}, "RPBE against r²SCAN": {"on_each_member's_sign": {"agree": 8, "disagree": 0}, "on_each_pair's_order": {"agree": 27, "disagree": 0, "too_close_to_tell": 1}, "mean_difference": 0.31, "mean_absolute_difference_as_percent_of_the_mean_size": 12.0, "mean_absolute_difference_in_changes_between_members_as_percent_of_their_mean_size": 14.0}}}, {"quantity": "change in the ideal work of separation, in eV for each guest, when the interface is parted into two free faces, with the guest on the face of the wire", "methods_and_checks": ["r²SCAN relaxations, from a learned potential's search, with the other methods as single points on those structures, scaled to their own lattices. They're at 0 K, with one guest in a small periodic cell. A guest is kept to its named sort of site, in the bulk too, though it may prefer another. In our tests on 6 cases at interfaces, twice the area moved the lowest segregation energy by 0.04 eV on average (8% of the mean size, and at most 0.11 eV), and the change in the work of separation by 0.07 eV on average (8% of the mean size, and at most 0.18 eV). Harder searches on other potentials found a form over 0.05 eV lower, in the bulk or at the interface, in none of 20 random cases, and on the faces in 4 of 20. None of those tests had a compound wire or SiO2. This sort missed its lab check, of the sign of a guest's effect on adhesion. With the guest in the lowest form that counted on either face, r²SCAN (in some cases r²SCAN+rVV10) had the right sign in 12 of 13 cases where it lowers a measured adhesion, and in 6 of 11 where it raises one (3 of 11 before we found values on oxides' faces unsound, and stopped counting them). With the guest kept on the wire's face those were 9 of 13 and 9 of 11. Most of the measurements are loose, and a bare face can be far more reactive than a real one."], "members": [{"member": "Al in place of W", "note": "In r²SCAN, on the faces, the cell without the guest is magnetic, which may be an artefact. The clean WSi2 parts more easily within itself, so this isn't where the joint would break, and its own atoms may also gain by staying on the other face.", "r²SCAN": -1.24, "PBEsol": -1.23, "RPBE": -1.15}, {"member": "Si in place of W", "note": "In r²SCAN, on the faces, the cell without the guest is magnetic, which may be an artefact. The clean WSi2 parts more easily within itself, so this isn't where the joint would break, and its own atoms may also gain by staying on the other face.", "r²SCAN": -0.72, "PBEsol": -0.76, "RPBE": -0.71}, {"member": "P in place of W", "note": "In r²SCAN, on the faces, the cell without the guest is magnetic, which may be an artefact. The clean WSi2 parts more easily within itself, so this isn't where the joint would break, and its own atoms may also gain by staying on the other face.", "r²SCAN": -2.25, "PBEsol": -1.93, "RPBE": -2.19}, {"member": "S in place of W", "note": "In r²SCAN, on the faces, the cell without the guest is magnetic, which may be an artefact. The clean WSi2 parts more easily within itself, so this isn't where the joint would break, and its own atoms may also gain by staying on the other face.", "r²SCAN": -3.23, "PBEsol": -2.95, "RPBE": -3.15}, {"member": "Cl in place of W", "note": "In r²SCAN, on the faces, the cell without the guest is magnetic, which may be an artefact. The clean WSi2 parts more easily within itself, so this isn't where the joint would break, and its own atoms may also gain by staying on the other face.", "r²SCAN": -3.67, "PBEsol": -3.22, "RPBE": -3.5}, {"member": "Ti in place of W", "note": "In r²SCAN, on the faces, the cell without the guest is magnetic, which may be an artefact. The clean WSi2 parts more easily within itself, so this isn't where the joint would break, and its own atoms may also gain by staying on the other face.", "r²SCAN": -0.47, "PBEsol": -0.44, "RPBE": -0.46}, {"member": "Cu in place of W", "note": "In r²SCAN, on the faces, the cell without the guest is magnetic, which may be an artefact. The clean WSi2 parts more easily within itself, so this isn't where the joint would break, and its own atoms may also gain by staying on the other face.", "r²SCAN": -0.74, "PBEsol": -0.71, "RPBE": -0.7}, {"member": "Ru in place of W", "note": "In r²SCAN, on the faces, the cell without the guest is magnetic, which may be an artefact. The clean WSi2 parts more easily within itself, so this isn't where the joint would break, and its own atoms may also gain by staying on the other face.", "r²SCAN": -0.59, "PBEsol": -0.53, "RPBE": -0.5}], "agreement": {"margin": 0.05, "all methods": {"on_each_member's_sign": {"agree": 8, "disagree": 0}, "on_each_pair's_order": {"agree": 26, "disagree": 0, "too_close_to_tell": 2}}, "PBEsol against r²SCAN": {"on_each_member's_sign": {"agree": 8, "disagree": 0}, "on_each_pair's_order": {"agree": 27, "disagree": 0, "too_close_to_tell": 1}, "mean_difference": 0.142, "mean_absolute_difference_as_percent_of_the_mean_size": 9.5, "mean_absolute_difference_in_changes_between_members_as_percent_of_their_mean_size": 14.2}, "RPBE against r²SCAN": {"on_each_member's_sign": {"agree": 8, "disagree": 0}, "on_each_pair's_order": {"agree": 26, "disagree": 0, "too_close_to_tell": 2}, "mean_difference": 0.0688, "mean_absolute_difference_as_percent_of_the_mean_size": 4.3, "mean_absolute_difference_in_changes_between_members_as_percent_of_their_mean_size": 4.2}}}, {"quantity": "change in the ideal work of separation, in eV for each guest, when the interface is parted into two free faces, with the guest on the face of the other material", "methods_and_checks": ["r²SCAN relaxations, from a learned potential's search, with the other methods as single points on those structures, scaled to their own lattices. They're at 0 K, with one guest in a small periodic cell. A guest is kept to its named sort of site, in the bulk too, though it may prefer another. In our tests on 6 cases at interfaces, twice the area moved the lowest segregation energy by 0.04 eV on average (8% of the mean size, and at most 0.11 eV), and the change in the work of separation by 0.07 eV on average (8% of the mean size, and at most 0.18 eV). Harder searches on other potentials found a form over 0.05 eV lower, in the bulk or at the interface, in none of 20 random cases, and on the faces in 4 of 20. None of those tests had a compound wire or SiO2. This sort missed its lab check, of the sign of a guest's effect on adhesion. With the guest in the lowest form that counted on either face, r²SCAN (in some cases r²SCAN+rVV10) had the right sign in 12 of 13 cases where it lowers a measured adhesion, and in 6 of 11 where it raises one (3 of 11 before we found values on oxides' faces unsound, and stopped counting them). With the guest kept on the wire's face those were 9 of 13 and 9 of 11. Most of the measurements are loose, and a bare face can be far more reactive than a real one."], "members": [{"member": "Al in place of W", "note": "In r²SCAN, on the faces, the cell without the guest is magnetic, which may be an artefact. The clean WSi2 parts more easily within itself, so this isn't where the joint would break, and its own atoms may also gain by staying on the other face.", "r²SCAN": -0.81, "PBEsol": -0.55, "RPBE": -0.68}, {"member": "Si in place of W", "note": "In r²SCAN, on the faces, the cell without the guest is magnetic, which may be an artefact. The clean WSi2 parts more easily within itself, so this isn't where the joint would break, and its own atoms may also gain by staying on the other face.", "r²SCAN": -1.39, "PBEsol": -0.92, "RPBE": -1.21}, {"member": "P in place of W", "note": "In r²SCAN, on the faces, the cell without the guest is magnetic, which may be an artefact. The clean WSi2 parts more easily within itself, so this isn't where the joint would break, and its own atoms may also gain by staying on the other face.", "r²SCAN": -3.39, "PBEsol": -3.06, "RPBE": -3.22}, {"member": "S in place of W", "note": "In r²SCAN, on the faces, the cell without the guest is magnetic, which may be an artefact. The clean WSi2 parts more easily within itself, so this isn't where the joint would break, and its own atoms may also gain by staying on the other face.", "r²SCAN": -4.92, "PBEsol": -4.59, "RPBE": -4.72}, {"member": "Cl in place of W", "note": "In r²SCAN, on the faces, the cell without the guest is magnetic, which may be an artefact. The clean WSi2 parts more easily within itself, so this isn't where the joint would break, and its own atoms may also gain by staying on the other face.", "r²SCAN": -5.68, "PBEsol": -5.26, "RPBE": -5.26}, {"member": "Ti in place of W", "note": "In r²SCAN, on the faces, the cell without the guest is magnetic, which may be an artefact. The clean WSi2 parts more easily within itself, so this isn't where the joint would break, and its own atoms may also gain by staying on the other face.", "r²SCAN": 1.08, "PBEsol": 1.69, "RPBE": 1.19}, {"member": "Cu in place of W", "note": "In r²SCAN, on the faces, the cell without the guest is magnetic, which may be an artefact. The clean WSi2 parts more easily within itself, so this isn't where the joint would break, and its own atoms may also gain by staying on the other face.", "r²SCAN": 0.37, "PBEsol": 0.48, "RPBE": 0.08}, {"member": "Ru in place of W", "note": "In r²SCAN, on the faces, the cell without the guest is magnetic, which may be an artefact. The clean WSi2 parts more easily within itself, so this isn't where the joint would break, and its own atoms may also gain by staying on the other face.", "r²SCAN": 1.79, "PBEsol": 2.08, "RPBE": 1.48}], "agreement": {"margin": 0.05, "all methods": {"on_each_member's_sign": {"agree": 8, "disagree": 0}, "on_each_pair's_order": {"agree": 28, "disagree": 0}}, "PBEsol against r²SCAN": {"on_each_member's_sign": {"agree": 8, "disagree": 0}, "on_each_pair's_order": {"agree": 28, "disagree": 0}, "mean_difference": 0.352, "mean_absolute_difference_as_percent_of_the_mean_size": 14.5, "mean_absolute_difference_in_changes_between_members_as_percent_of_their_mean_size": 5.2}, "RPBE against r²SCAN": {"on_each_member's_sign": {"agree": 8, "disagree": 0}, "on_each_pair's_order": {"agree": 28, "disagree": 0}, "mean_difference": 0.0762, "mean_absolute_difference_as_percent_of_the_mean_size": 9.3, "mean_absolute_difference_in_changes_between_members_as_percent_of_their_mean_size": 8.3}}}]}